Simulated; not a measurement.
{"guest": "O", "face": "CsCl-type RuSi(110)", "about": "O on the face and between the atoms under it. That bears on whether it gathers at the face of a growing film of RuSi, or is buried in it. The face was cut from the crystal with a = 2.93 Å, with Ru and Si outermost.", "coverage": "1 O atom in the cell, or 1.4 on each nm²", "method": "Plane-wave PAW DFT in VASP 6.6.1, with its usual datasets at 450 eV. rev-vdW-DF2 made the structures, from the proposals of the learned potential PET-MAD. RPBE, BEEF-vdW and r²SCAN+rVV10 are single points on those, with all lengths scaled to each one's own lattice. The face is an ideal one, in a small cell with no other defect, and energies are electronic unless they say otherwise. The slab is Ru36Si36, 10.4 Å thick with its lowest 24 atoms held, in a cell of 0.73 nm² by 23.9 Å. Its k-mesh is 3×3 for structures and 4×4 shifted for energies, which are extrapolated from a Gaussian smearing of 0.2 eV, and have a dipole correction. The slab's runs have no spin, and each state was tested for a magnet from one start in rev-vdW-DF2. Against rev-vdW-DF2's, lengths are +0.6% in RPBE, +0.3% in BEEF-vdW, -0.6% in r²SCAN+rVV10. A depth is measured from the surface that a ball of radius 4 Å traces as it rolls over the film's nuclei. An atom is on the face where that is negative, shallow down to 2.15 Å, and deep from there to 4.3 Å.", "search": "PET-MAD relaxed 143 starts of the atom, on the face and under it, and found 10 minima that leave the other atoms on their sites. DFT relaxed the lowest few of each zone, and also started in up to three shallow holes where PET-MAD has no minimum. A zone's state is the lowest that ended there. Any structure in which whole planes of the film had slid was set aside, even if lower, since these values are for the unfaulted film. PET-MAD then tried 26 bands between near minima, and 48 pushes of the atom. A top is the highest saddle that DFT converged on the lowest route that was found between two states, and was followed down on both sides. A route may begin at any site on the face whose depth is less than −0.8 Å, since moves along the face are taken to be easier. A lower state or route may exist, and a hop this near the face needn't have the bulk's barrier. Last, as a test, each buried state with a film atom over 0.6 Å off its clean site was shaken at random, by about 0.08 Å an atom, and relaxed again. One such shake can miss an unstable state.", "known_errors": ["Our check against measurements, mostly quoted ones, had only lone atoms in pure metals, with no halogen and only two on a lattice site. It added the interstitials' zero-point energies. For the deepest H's energy against the enthalpy of solution in the bulk, in 14 cases (H), rev-vdW-DF2 was off by a mean 0.11 eV (24% of their mean size), and by 21% in the changes between them, which met our mark. The first figure is 42% in RPBE, 52% in BEEF-vdW and 23% in r²SCAN+rVV10. For the face's state against the deepest, beside the enthalpy of segregation, in 15 cases (C, S, Si and H), rev-vdW-DF2 was off by a mean 0.29 eV (23% of their mean size), and by 56% in the changes between them, which missed our mark. The first figure is 25% in RPBE, 25% in BEEF-vdW and 30% in r²SCAN+rVV10. Those on a lattice site were off by 0.70 eV (50%) and 0.75 eV (79%), against measurements that we had marked beforehand as weak.", "For the barriers against measured ones, most of which are of diffusion in the bulk and were set beside the inner hop's, in 15 cases (C, H, N and O), rev-vdW-DF2 was off by a mean 0.24 eV (18% of their mean size), and by 34% in the changes between them, which missed our mark. The first figure is 17% in RPBE, 19% in BEEF-vdW and 19% in r²SCAN+rVV10.", "In random samples, the differences between a case's states and tops moved by a mean 0.01 eV (1% of their mean size) and at most 0.10 eV, in 174 cases, with two more k-points each way in rev-vdW-DF2. Lone atoms' formation energies then moved by a mean 0.01 eV (1% of their mean size) and at most 0.14 eV, in 171 cases. The Bader charges' grid wasn't tested.", "Our DFT code, a second code with its own datasets, differed on the energies between states and tops by a mean 0.02 eV (1% of their mean size) and at most 0.14 eV, in 122 cases, and in r²SCAN+rVV10 by a mean 0.02 eV (1% of their mean size) and at most 0.15 eV, in 122 cases. It didn't repeat the formation energies.", "On lattice sites, a larger slab moved those differences in rev-vdW-DF2 by a mean 0.11 eV (13% of their mean size) and at most 0.53 eV, in 18 cases, and the formation energies by a mean 0.09 eV (5% of their mean size) and at most 0.59 eV, in 20 cases.", "Between the atoms, a larger slab moved those differences in rev-vdW-DF2 by a mean 0.08 eV (4% of their mean size) and at most 0.37 eV, in 9 cases, and the formation energies by a mean 0.05 eV (4% of their mean size) and at most 0.20 eV, in 9 cases.", "With three times the starts, on the same potential, 1 of 119 states and 1 of 15 tops were new or over 0.05 eV lower."], "states": {"on the face": {"formation_energy_eV": {"from": "H2O less H2, in the gas", "rev-vdW-DF2": -0.23, "RPBE": 0.19, "BEEF-vdW": -0.07, "r²SCAN+rVV10": -0.27, "range": "0.46 eV, 242% of their mean size", "signs": "differ"}, "in_rev-vdW-DF2": {"depth_Å": -1.21, "height_over_the_clean_face's_outermost_atoms_Å": 1.1, "nearest_neighbours_Å": {"Si": [1.64]}, "bader_charge_e": -1.32, "largest_move_of_a_film_atom_Å": 0.96, "strain_energy_of_the_film_without_its_guests_on_the_structures_mesh_eV": 1.12, "wavenumbers_cm-1": "289 305 661", "it_and_its_neighbours_Å": "O 0.00 0.00 1.10; Si 1.52 0.55 0.78"}}, "shallow": {"formation_energy_eV": {"from": "H2O less H2, in the gas", "rev-vdW-DF2": 2.95, "RPBE": 3.53, "BEEF-vdW": 3.25, "r²SCAN+rVV10": 3.28, "range": "0.58 eV, 18% of their mean size", "signs": "agree"}, "energy_over_that_on_the_face_eV": {"rev-vdW-DF2": 3.18, "RPBE": 3.33, "BEEF-vdW": 3.32, "r²SCAN+rVV10": 3.55, "range": "0.37 eV, 11% of their mean size", "signs": "agree"}, "in_rev-vdW-DF2": {"depth_Å": 0.97, "height_over_the_clean_face's_outermost_atoms_Å": -1.21, "nearest_neighbours_Å": {"Si": [1.81, 1.81], "Ru": [2.07, 2.09]}, "bader_charge_e": -1.49, "largest_move_of_a_film_atom_Å": 1.02, "strain_energy_of_the_film_without_its_guests_on_the_structures_mesh_eV": 2.33, "wavenumbers_cm-1": "405 431 540", "it_and_its_neighbours_Å": "O 0.00 0.00 -1.21; Si -1.06 1.21 -2.03; Si -0.05 -1.61 -2.03; Ru -1.36 -0.46 0.28; Ru 1.65 0.55 -2.38"}}, "deep": {"formation_energy_eV": {"from": "H2O less H2, in the gas", "rev-vdW-DF2": 3.29, "RPBE": 3.89, "BEEF-vdW": 3.64, "r²SCAN+rVV10": 3.72, "range": "0.60 eV, 17% of their mean size", "signs": "agree"}, "energy_over_that_on_the_face_eV": {"rev-vdW-DF2": 3.53, "RPBE": 3.69, "BEEF-vdW": 3.71, "r²SCAN+rVV10": 3.99, "range": "0.46 eV, 12% of their mean size", "signs": "agree"}, "in_rev-vdW-DF2": {"depth_Å": 2.77, "height_over_the_clean_face's_outermost_atoms_Å": -3.04, "nearest_neighbours_Å": {"Si": [1.78, 1.81], "Ru": [2.02, 2.05]}, "bader_charge_e": -1.48, "largest_move_of_a_film_atom_Å": 0.62, "strain_energy_of_the_film_without_its_guests_on_the_structures_mesh_eV": 2.19, "wavenumbers_cm-1": "428 510 601", "it_and_its_neighbours_Å": "O 0.00 0.00 -3.04; Si -1.35 0.37 -1.93; Si 0.70 1.16 -4.24; Ru 1.56 -0.22 -1.78; Ru -0.97 -1.14 -4.43"}}}, "barriers": {"rates": "By transition-state theory for one atom, at kT/h over the highest in free energy of the top and the two states, with no tunnelling or count of equivalent paths. Only that atom vibrates, harmonically and as in rev-vdW-DF2, with modes under 50 cm⁻¹ raised to that. At a top it has the two modes across its own motion.", "°C": [200, 300, 400], "from the face to the shallow state": {"route": "PET-MAD's route has 1 saddle.", "inward": {"barrier_eV": {"rev-vdW-DF2": 3.28, "RPBE": 3.43, "BEEF-vdW": 3.43, "r²SCAN+rVV10": 3.7, "range": "0.42 eV, 12% of their mean size"}, "rev-vdW-DF2_zero_point_change_to_the_top_eV": -0.01, "rev-vdW-DF2_prefactor_at_300_°C_per_s": "5.2e+12", "log10_rate_constant_per_s": {"rev-vdW-DF2": [-22.1, -16.0, -11.7], "RPBE": [-23.7, -17.4, -12.9], "BEEF-vdW": [-23.7, -17.4, -12.9], "r²SCAN+rVV10": [-26.5, -19.7, -14.9], "range": [4.4, 3.7, 3.2]}}, "outward": {"barrier_eV": {"rev-vdW-DF2": 0.1, "RPBE": 0.1, "BEEF-vdW": 0.11, "r²SCAN+rVV10": 0.15, "range": "0.05 eV, 43% of their mean size"}, "rev-vdW-DF2_zero_point_change_to_the_top_eV": -0.02, "rev-vdW-DF2_prefactor_at_300_°C_per_s": "7.2e+12", "log10_rate_constant_per_s": {"rev-vdW-DF2": [12.0, 12.2, 12.3], "RPBE": [12.0, 12.2, 12.3], "BEEF-vdW": [11.9, 12.1, 12.2], "r²SCAN+rVV10": [11.5, 11.7, 11.9], "range": [0.5, 0.5, 0.4]}}, "top_in_rev-vdW-DF2": {"depth_Å": 0.76, "height_over_the_clean_face's_outermost_atoms_Å": -1.05, "nearest_neighbours_Å": {"Si": [1.78, 2.06], "Ru": [2.06, 2.09]}, "bader_charge_e": -1.44, "largest_move_of_a_film_atom_Å": 1.03, "strain_energy_of_the_film_without_its_guests_on_the_structures_mesh_eV": 2.29, "wavenumbers_cm-1": "464 554", "it_and_its_neighbours_Å": "O 0.00 0.00 -1.05; Si -1.12 0.97 -2.03; Si -0.09 -1.82 -2.00; Ru -1.39 -0.82 0.24; Ru 1.60 0.20 -2.38"}, "minima_on_its_two_sides_in_rev-vdW-DF2": {"outer": {"is": "on the face", "depth_Å": -1.38, "eV_against_the_top_on_the_structures_mesh": -3.07}, "inner": {"is": "shallow", "depth_Å": 0.97, "eV_against_the_top_on_the_structures_mesh": -0.09}}}, "from the shallow state to the deep state": {"route": "PET-MAD's route has 2 saddles, of which DFT tried the highest 2. DFT tried the tops of 2 routes.", "inward": {"barrier_eV": {"rev-vdW-DF2": 0.84, "RPBE": 0.77, "BEEF-vdW": 0.76, "r²SCAN+rVV10": 0.88, "range": "0.12 eV, 15% of their mean size"}, "rev-vdW-DF2_zero_point_change_to_the_top_eV": -0.02, "rev-vdW-DF2_prefactor_at_300_°C_per_s": "6.9e+12", "log10_rate_constant_per_s": {"rev-vdW-DF2": [4.1, 5.6, 6.7], "RPBE": [4.8, 6.2, 7.2], "BEEF-vdW": [4.9, 6.3, 7.3], "r²SCAN+rVV10": [3.6, 5.3, 6.4], "range": [1.3, 1.0, 0.9]}}, "outward": {"barrier_eV": {"rev-vdW-DF2": 0.5, "RPBE": 0.41, "BEEF-vdW": 0.38, "r²SCAN+rVV10": 0.44, "range": "0.12 eV, 28% of their mean size"}, "rev-vdW-DF2_zero_point_change_to_the_top_eV": -0.03, "rev-vdW-DF2_prefactor_at_300_°C_per_s": "8.1e+12", "log10_rate_constant_per_s": {"rev-vdW-DF2": [7.9, 8.8, 9.4], "RPBE": [8.8, 9.5, 10.1], "BEEF-vdW": [9.2, 9.9, 10.3], "r²SCAN+rVV10": [8.5, 9.3, 9.9], "range": [1.3, 1.1, 0.9]}}, "top_in_rev-vdW-DF2": {"depth_Å": 1.93, "height_over_the_clean_face's_outermost_atoms_Å": -2.08, "nearest_neighbours_Å": {"Si": [1.72, 1.76], "Ru": [2.04]}, "bader_charge_e": -1.51, "largest_move_of_a_film_atom_Å": 0.77, "strain_energy_of_the_film_without_its_guests_on_the_structures_mesh_eV": 2.63, "wavenumbers_cm-1": "466 619", "it_and_its_neighbours_Å": "O 0.00 0.00 -2.08; Si 0.18 -1.71 -2.02; Si -1.00 1.42 -1.78; Ru 1.90 0.68 -2.35"}, "minima_on_its_two_sides_in_rev-vdW-DF2": {"outer": {"is": "shallow", "depth_Å": 0.97, "eV_against_the_top_on_the_structures_mesh": -0.85}, "inner": {"is": "deep", "depth_Å": 2.52, "eV_against_the_top_on_the_structures_mesh": -0.5}}}}, "run_times": ["rev-vdW-DF2 single points on a crystal at several volumes in VASP (2 atoms): 370 s on 16 vCPUs (AMD EPYC).", "RPBE single points on a crystal at several volumes in VASP (2 atoms): 31 s on 16 vCPUs (AMD EPYC).", "BEEF-vdW single points on a crystal at several volumes in VASP (2 atoms): 431 s on 16 vCPUs (AMD EPYC).", "r²SCAN+rVV10 single points on a crystal at several volumes in VASP (2 atoms): 89 s on 16 vCPUs (AMD EPYC).", "a search with the learned potential PET-MAD, 6 runs (72 to 73 atoms): 16 to 1,276 s each on 16 vCPUs (AMD EPYC, Intel Xeon).", "rev-vdW-DF2 relaxation of a slab in VASP, with the learned potential PET-MAD choosing the steps, 13 runs (72 to 73 atoms): 606 to 4,844 s each on 16 vCPUs (AMD EPYC, Intel Xeon).", "rev-vdW-DF2 single point on a slab in VASP, with Bader's charges by critic2, 8 runs (72 to 73 atoms): 479 to 900 s each on 16 vCPUs (AMD EPYC, Intel Xeon).", "RPBE, BEEF-vdW and r²SCAN+rVV10 single points on a slab in VASP, 6 runs (72 to 73 atoms): 1,926 to 4,680 s each on 16 vCPUs (AMD EPYC, Intel Xeon).", "rev-vdW-DF2 test for spin in VASP (72 atoms): 4,299 s on 16 vCPUs (AMD EPYC).", "rev-vdW-DF2 test for spin, force constants of a guest, and single point without it in VASP, 5 runs (73 atoms): 2,346 to 4,528 s each on 16 vCPUs (AMD EPYC, Intel Xeon).", "rev-vdW-DF2 search for a saddle in VASP, with the learned potential PET-MAD choosing the steps, 4 runs (73 atoms): 1,961 to 3,392 s each on 16 vCPUs (AMD EPYC, Intel Xeon).", "rev-vdW-DF2 relaxations from a saddle's two sides in VASP, with the learned potential PET-MAD choosing the steps, 2 runs (73 atoms): 2,646 to 4,478 s each on 16 vCPUs (AMD EPYC).", "rev-vdW-DF2 relaxation of a molecule, and its single points in four functionals, in VASP, 2 runs (2 to 3 atoms): 132 to 209 s each on 16 vCPUs (AMD EPYC)."]}